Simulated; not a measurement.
{"formula": "Rb2NaYCl6", "space_group": "P2_1/c", "property": "refractive index and optical absorption", "method": {"name": "r²SCAN+rVV10 by independent particles, moved to HSE06's gap, without excitons, local fields, phonons or spin–orbit coupling", "program": "dft", "known_error": "In our tests on 54 crystals with direct gaps over 1.2 eV, it missed the refractive index measured below the gap by 3% on average, while Abbe numbers were about a quarter too high, and absorption near the edge was often only half the measured."}, "notes": ["The onsets rest on HSE06's gap, which is too narrow in such halides, and leave out excitons, which lower a real edge and so take back part of that error. In our tests on five, that gap lay from 1.5 eV under the measured edge of absorption to 0.3 above it.", "The remaining notes are on the crystal's structure and ground state.", "The gap of a halide in r²SCAN+rVV10 is typically 25 to 35% too narrow, by our tests."], "caution": "The crystal's structure or ground state is in some doubt; see the notes after the results.", "structure": {"cell": {"a": 7.32, "b": 7.499, "c": 12.782, "beta": 124.66}, "sites": [["Rb", "4e", 0.2359, 0.0519, 0.7497], ["Na", "2a", 0, 0, 0], ["Y", "2d", 0.5, 0, 0.5], ["Cl", "4e", 0.1751, 0.2003, 0.4654], ["Cl", "4e", 0.2685, 0.7115, 0.467], ["Cl", "4e", 0.3209, 0.009, 0.2546]], "relaxed_in": "r²SCAN+rVV10", "starting_structure": "a calculated one from the Alexandria database"}, "values": {"refractive_index_at_long_wavelengths": 1.64, "electronic_permittivity": 2.7, "refractive_index_at_589_nm": 1.66, "birefringence_at_long_wavelengths": 0.003, "birefringence_at_589_nm": 0.003, "abbe_number": 46, "onset_of_direct_absorption_at_1_per_μm_eV": 6.84, "onset_above_band_gap_eV": 0.1, "onset_of_direct_absorption_at_10_per_μm_eV": 6.94, "direct_absorption_at_589_nm_per_μm": 0, "efficiency_of_an_ideal_solar_cell_0.5_μm_thick_by_direct_absorption_percent": 0.0}, "ground_state": {"method": "r²SCAN+rVV10", "program": "dft", "energy_above_hull_meV_per_atom": 0, "magnetic_order": "none"}, "notes_on_the_results": {"notes": ["Every transition is moved up by 0.94 eV, which makes the least direct gap 6.75 eV, as in HSE06. That is also its band gap, to within 0.02 eV.", "The transition across r²SCAN+rVV10's least direct gap, at Γ, is forbidden or nearly so: its Kane energy 2|p|²/m is under 0.01 eV. The first transition at that point whose mean Kane energy is 1 eV or more lies 0.13 eV higher.", "The polarisations' onsets lie close together: their spread, from where one reaches 1 per μm to where all do, is 0.02 eV.", "Up to 14 eV, the mean ε₂, smoothed by 0.1 eV, has peaks of 4.3 at 7.2 eV and 4.5 at 10.0 eV.", "The remaining notes are on the crystal's structure and ground state.", "Learned potentials relaxed some other structures of this formula and put them higher, and DFT didn't calculate them, so one may still be lower."]}, "run_times": {"this_property": ["HSE06 single point with band energies (20 atoms, 12 k-points, bands at 8 k-points): 42 s on 16 vCPUs (Intel Xeon).", "r²SCAN+rVV10 single point with independent-particle optics (20 atoms, 36 k-points, 18-point k-mesh for the optics, 201 bands, k·p interpolation between the k-points): 31 s on 16 vCPUs (Intel Xeon).", "r²SCAN+rVV10 single point with independent-particle optics (20 atoms, 36 k-points, 1 k-point for the optics, 73 empty bands): 20 s on 16 vCPUs (Intel Xeon).", "Together these used 25 vCPU-minutes."]}}